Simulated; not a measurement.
{"property": "binding energies and charge levels of a defect pair", "host": "In₀.₅Ga₀.₅As, with In and Ga in alternate (001) planes (the real alloy is mostly random)", "formula": "InGaAs2", "space_group": "P-4m2", "defect": "S on a site of As next to a vacancy of As", "symbol": "S_As–v_As", "method": "The defects' values and the gaps are calculated by DFT, and not measured. The main ones are the hybrid HSE06's, with r²SCAN's beside them where those were obtained. The program is the DFT code, a plane-wave PAW code, at 420 eV, with one mean-value k-point in each supercell. In every functional the cell is held at r²SCAN's lattice, and the host's sites and the distances between them are r²SCAN's. At each charge r²SCAN relaxed many starts in the small cell (sites, bonds made or broken, spins and random moves), and the best of those in the main cell. HSE06 then relaxed the best few at the charges that might be stable, with further starts where a carrier might settle on one atom. In the main cell the lowest states' energies add r²SCAN's change from that k-point to a 2×2×2 mesh. Charged cells have Kumagai and Oba's correction (Phys. Rev. B 89, 195205), by our own code, with the static permittivity. Band edges are the perfect crystal's in the same functional, a hybrid's from a coarse mesh plus r²SCAN's change to a fine one, and they aren't shifted to the measured gap. As a check of the size, r²SCAN's lowest structures were relaxed again in the large cell. There is no spin–orbit coupling, dispersion term or vibrational energy. Each run's spin is collinear and fixed. Open shells with no net spin were tried only on dangling bonds in a covalent crystal, or where some moments had turned over by themselves. Holes on separate anions were mostly tried only with parallel spins, so their net spin is undecided.", "known_error": "Against 60 measured levels of pairs, most of them in Si and none a deep one in an oxide, this method's HSE06 missed by 0.09 eV on average and by at most 0.42, so close levels or spins may be in the wrong order, and 14 of the 60 came out metastable or at or beyond a band's edge. Against 18 measured binding energies HSE06 missed by 0.21 eV on average and by at most 0.74, nearly always binding too strongly. Other functionals' values weren't checked against measurements. Levels in wide-gap oxides and nitrides are probably less sure, since they move with the share of exact exchange. The large cell moved about 95% of r²SCAN's levels and bindings by 0.09 eV or less, though it tends to move a layered host's further. Searching 61 defects again, with three times the random moves, found a lower state in HSE06 for 5 of them, by 0.2 to 0.5 eV, and at 7 of 183 stable charges.", "definitions": "The two parts are nearest neighbours of their kinds of site, and an interstitial lies beside its partner or on an atom beside it. A binding energy is the separate parts' energy less the pair's, so it's positive where they attract. At a fixed charge the parts share it in the cheapest way that their counted states allow, which may leave a hole (h⁺) or an electron (e⁻) to the crystal. At a given Fermi level each has its own stable charge, and electrons come and go at that level. A neutral defect is the lowest of its neutral state and its charged ones with their carriers given to the crystal, at the band's edge or self-trapped. Each charge has the lowest sites, shape and spin that were found for it, so a level may join states on unlike sites. Levels are thermodynamic. Stable charges, structures and unlabelled values are HSE06's. A level at or just beyond an edge is of a localised state, and may lie inside the real gap, above all where HSE06's is too narrow. Another functional's values are for the same charges, from its own valence band, and may lie outside its own gap. They're left out where no such state was obtained in it, or its lowest isn't counted. A state isn't counted if a carrier has over 30% of its weight spread on the far half of the atoms, so shallow, hydrogen-like levels are missing, and such a donor or acceptor shows as charged across the gap. Nor is one in which the host breaks down at an extreme charge, by joining its anions with more holes than the parts bring or by further atoms leaving their sites, though most that have a milder charge's shape do count, as do most pairs with v_O at +2. Such states weren't searched in full. A state's energy is its cell's less the perfect cell's, with its electrons exchanged at the valence band's top and no reservoir for its atoms. Its nearest atoms are in Å from its middle. An atom's moment is the spin in its share of the cell, which can be a neighbour's dangling bond's. A small v is a vacancy.", "notes_with_values_in_HSE06_unless_they_name_another_method": [], "band_gap_eV": {"HSE06": 0.63, "r2SCAN": 0.29}, "binding_energies": {"at_fixed_charge": [{"reaction": "S_As(+1) + v_As(+1) → S_As–v_As(+2)", "binding_eV": {"HSE06": -0.06, "r2SCAN": -0.06, "r2SCAN_in_the_large_cell": -0.06}}, {"reaction": "S_As(+1) + v_As(+1) + 2 e⁻ → S_As–v_As(0)", "binding_eV": {"HSE06": 0.02}}], "by_fermi_level_in_HSE06": [{"fermi_level": "the valence band's top", "reaction": "S_As(+1) + v_As(+1) → S_As–v_As(+2)", "binding_eV": {"HSE06": -0.06}}, {"fermi_level": "mid-gap", "reaction": "S_As(+1) + v_As(+1) → S_As–v_As(+2)", "binding_eV": {"HSE06": -0.06}}, {"fermi_level": "the conduction band's bottom", "reaction": "S_As(+1) + v_As(+1) + 2 e⁻ → S_As–v_As(0)", "binding_eV": {"HSE06": 0.02}}], "between_neutral_defects_in_HSE06": {"binding_eV": {"HSE06": 0.02}, "with_their_carriers_in_the_crystal": ["S_As(+1)", "v_As(+1)"]}}, "stable_charges_in_HSE06": [2, 0], "charge_transition_levels": [{"transition": "(+2/0)", "above_valence_band_eV": {"HSE06": 0.59, "r2SCAN": 0.36, "r2SCAN_in_the_large_cell": 0.36}, "below_conduction_band_in_HSE06_eV": 0.04}], "levels_of_metastable_charges_between": [{"transition": "(+1/0)", "above_valence_band_eV": {"HSE06": 0.5, "r2SCAN": 0.31}, "below_conduction_band_in_HSE06_eV": 0.13}], "parts_alone": {"S_As": {"stable_charges_in_HSE06": [1], "charge_transition_levels": []}, "v_As": {"stable_charges_in_HSE06": [1], "charge_transition_levels": []}}, "states": [{"method": "HSE06, with r²SCAN's change to the finer mesh in its energy", "charge": 2, "stable_for_fermi_levels_eV": [0.0, 0.59], "net_spin_μB": 0, "structure": "One S lies on a 4-fold site of As, with 2 Ga at 2.48 to 2.53 Å and 2 In at 2.61 to 2.74 Å. A 4-fold site of As is empty, 4.32 Å from the S. Of the host's other atoms, these have drawn together: In–In from 4.15 to 3.07 Å.", "energy_eV": {"HSE06": 8813.108}, "of_which_Kumagai_Oba_correction_eV": 0.161, "nearest_atoms": ["S -1.02 1.04 1.60", "In -0.47 -1.02 -0.13", "In 2.61 -1.02 -0.06", "Ga 1.03 1.08 3.00", "Ga -3.14 1.04 2.98", "In -1.09 3.13 0.03", "Ga 1.01 1.48 -3.22", "Ga 1.03 -3.62 -3.27"], "next_state_found": {"method": "HSE06, with r²SCAN's change to the finer mesh in its energy", "higher_by_eV": {"HSE06": 0.22}, "net_spin_μB": 0, "structure": "One S lies on a 4-fold site of As, with 2 Ga at 2.35 to 2.54 Å and 2 In at 2.71 Å. A 4-fold site of As is empty, 4.25 Å from the S. Of the host's other atoms, these have drawn together: In–In from 4.15 to 3.06 Å."}}, {"method": "HSE06, with r²SCAN's change to the finer mesh in its energy", "charge": 1, "stable_for_fermi_levels_eV": null, "net_spin_μB": 1, "structure": "One S lies on a 4-fold site of As, with 2 Ga at 2.45 to 2.53 Å and 2 In at 2.63 Å. A 4-fold site of As is empty, 4.31 Å from the S. Of the host's other atoms, these have drawn together: In–In from 4.15 to 3.05 Å. Its largest moments, in μB, are 0.37 on Ga.", "energy_eV": {"HSE06": 8813.79}, "of_which_Kumagai_Oba_correction_eV": 0.005}, {"method": "HSE06, with r²SCAN's change to the finer mesh in its energy", "charge": 0, "stable_for_fermi_levels_eV": [0.59, 0.63], "net_spin_μB": 0, "structure": "One In lies between the sites, with 1 Ga at 2.71 Å, 2 As at 2.78 to 2.80 Å and 1 In at 2.94 Å. One S lies on a 4-fold site of As, with 2 Ga at 2.40 to 2.41 Å and 1 In at 2.56 Å. A 4-fold site of In is empty, 1.36 Å from the In and 2.66 Å from the S. A 4-fold site of As is empty, 1.46 Å from the In and 4.38 Å from the S. The two empty sites are 2.62 Å apart. Those two atoms are 3.72 Å apart.", "energy_eV": {"HSE06": 8814.29}, "of_which_Kumagai_Oba_correction_eV": 0, "nearest_atoms": ["In 0.18 -0.91 -0.65", "S -0.74 1.69 1.85", "In 2.93 -0.23 0.12", "As -2.49 -0.41 -1.37", "As -0.65 -2.33 1.60", "Ga -2.75 1.73 3.17", "Ga 1.27 1.74 3.19", "Ga 1.06 -2.56 -2.61", "In -0.79 3.71 0.28", "Ga 1.34 2.05 -2.93"], "next_state_found": {"method": "HSE06, with r²SCAN's change to the finer mesh in its energy", "higher_by_eV": {"HSE06": 0.08}, "net_spin_μB": 0, "structure": "One S lies on a 4-fold site of As, with 2 Ga at 2.39 to 2.69 Å and 2 In at 2.59 Å. A 4-fold site of As is empty, 4.42 Å from the S. Of the host's other atoms, these have drawn together: In–In from 4.15 to 2.98 Å."}}, {"method": "HSE06, with r²SCAN's change to the finer mesh in its energy", "charge": -1, "stable_for_fermi_levels_eV": null, "net_spin_μB": 1, "structure": "One In lies between the sites, with 3 As at 2.83 to 3.00 Å, 2 Ga at 2.88 to 2.92 Å and 1 In at 3.02 Å. One S lies on a 4-fold site of As, with 2 Ga at 2.41 to 2.62 Å and 2 In at 2.61 to 2.63 Å. A 4-fold site of As is empty, 1.38 Å from the In and 4.34 Å from the S. A 4-fold site of In is empty, 1.25 Å from the In and 5.05 Å from the S. The two empty sites are 2.62 Å apart. Those two atoms are 4.61 Å apart. Its largest moments, in μB, are 0.20 on In, 0.15 on Ga and 0.10 on In.", "energy_eV": {"HSE06": 8815.369}, "of_which_Kumagai_Oba_correction_eV": 0.153}, {"method": "HSE06, with r²SCAN's change to the finer mesh in its energy", "charge": -2, "stable_for_fermi_levels_eV": null, "net_spin_μB": 0, "structure": "One In lies between the sites, with 2 Ga at 2.70 to 2.75 Å, 1 In at 2.81 Å and 3 As at 2.95 to 3.28 Å. One S lies on a 4-fold site of As, with 2 Ga at 2.41 to 2.64 Å and 2 In at 2.62 to 2.65 Å. A 4-fold site of As is empty, 1.02 Å from the In and 4.29 Å from the S. A 4-fold site of In is empty, 1.61 Å from the In and 5.01 Å from the S. The two empty sites are 2.62 Å apart. Those two atoms are 4.51 Å apart.", "energy_eV": {"HSE06": 8816.368}, "of_which_Kumagai_Oba_correction_eV": 0.459}], "search": {"charges_tried": [-2, -1, 0, 1, 2, 3, 4, 5, 6], "r2SCAN_relaxations_in_the_small_cell": 544, "r2SCAN_relaxations_in_the_main_cell": 102, "HSE06_relaxations": 18}, "host_crystal": {"lattice": "relaxed in r²SCAN", "primitive_cell_Å": ["4.1527 0.0000 0.0000", "0.0000 4.1527 0.0000", "0.0000 0.0000 5.9236"], "atoms_Å": ["In 0.0000 0.0000 0.0000", "Ga 2.0764 2.0764 2.9618", "As 0.0000 2.0764 1.5987", "As 2.0764 0.0000 4.3249"], "static_permittivity_in_r2SCAN_xx_yy_zz": [13.7, 13.7, 13.3], "supercells": {"small": {"atoms": 64, "nearest_image_Å": 11.7}, "main": {"atoms": 216, "nearest_image_Å": 17.6, "matrix": [[3, -3, 0], [3, 3, 0], [0, 0, 3]], "k_point": [0.23, -0.23, -0.25]}, "large": {"atoms": 408, "nearest_image_Å": 24.2}}}, "run_times": ["search of many r²SCAN relaxations, four at a time, in the small cell, 14 runs (63 to 64 atoms): 1,827 to 3,953 s each on 16 vCPUs (AMD EPYC, Intel Xeon).", "r²SCAN relaxation, in the main cell, 106 runs: 7 to 25 s each on one H100.", "HSE06 band edges, in the primitive cell (4 atoms): 13 s on 32 vCPUs (AMD EPYC).", "r²SCAN band edges, in the primitive cell, 2 runs (4 atoms): 5 to 14 s each on 32 vCPUs (AMD EPYC).", "HSE06 relaxation, in the main cell, 19 runs: 20 to 52 s each on one H100.", "r²SCAN single point, in the main cell on 2×2×2 k-points, 29 runs: 12 to 22 s each on one H100.", "r²SCAN single point, in the main cell, 10 runs: 5 to 9 s each on one H100.", "r²SCAN relaxation, in the large cell, 3 runs: 15 to 21 s each on one H100."]}